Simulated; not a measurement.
{"material": "amorphous Nb₀.₆Hf₀.₄O₁.₉₇N₀.₂₂ on GaN", "family": "amorphous insulators on GaN and silicon carbide", "design": {"channel": "GaN", "host": "Nb", "guest": "Hf", "share": 0.4, "nitrogen": 0.1}, "what": "one periodic stack of amorphous Nb₀.₆Hf₀.₄O₁.₉₇N₀.₂₂ and GaN(0001), with two interfaces", "formula": "Ga120Hf13Nb20H18N128O73", "method": "Quenched from the melt with the learned potential PET-MAD, and partly relaxed in r²SCAN with the channel's inner planes held. The barriers use this stack's line-up, HSE06 edges for the channel, and dielectric-dependent PBE0 edges for the vibrating glass. The channel is two mirrored halves, whose backs are capped with hydrogen and face each other across a gap.", "check_against_measurements": {"summary": "Barriers for holes were compared with 18 photoemission values from three groups, mostly of simple oxides on GaN. A change of insulator within one group's values was 0.63 eV off, against 1.03 eV for predicting no change, but among the metal oxides alone it was hardly better than predicting no change. Barriers for electrons failed the same check (1.6 eV off, no better than no change), and oxynitrides, the interface's own dipole and the other properties are unchecked.", "properties": {"barrier for holes": {"bar": "missed, with an error in a change of 0.63 eV, where 0.5 was allowed and predicting no change gives 1.03", "least_change_taken_as_resolved": "0.65 eV"}}, "failed": {"barrier for electrons": "an error in a change of 1.63 eV, against a bar of 0.50 and 1.60 for predicting no change"}}, "known_limit": "Against 12 measured cases on GaN and SiC, ten of this method's conduction edges were within about 0.8 eV, as often high as low. MgO's was about 3 eV too low, and that of an oxide of Al and Ti 1.5 eV too high. So a change in the barrier for electrons between insulators was no better than predicting none.", "caveats": ["By our own rule, a cell is partly crystallised if its cations' strongest Bragg peak is over half a perfect crystal's. Glassy ones have 0.15 to 0.4 of it, and some lie between.", "The hybrid's gaps of these glasses can miss those of real films by about 2 eV either way. Silica's is 9.9 eV against a measured 8.9 (Afanas'ev and Stesmans, 2000), and MgO's barriers on GaN are 2.3 eV for holes and 0.1 for electrons, against a measured 1.2 and 2.8 (Supardan and colleagues, 2019)."], "quench_ps": 13.8, "partly_crystallised": false, "strongest_bragg_peak_of_the_cations": 0.315, "barriers_ev": {"electrons": 0.699, "holes": 0.456}, "r2scan_gap_at_one_k_point_ev": 1.653, "largest_force_left_ev_angstrom": 0.37, "structure_from_learned_potential": {"lattice_angstrom": [[9.567, 5.524, 0.0], [-9.567, 5.524, 0.0], [0.0, 0.0, 48.358]], "sites_fractional": [["Ga", 0.9973, 0.5064, 0.5799], ["Ga", 0.1636, 0.8351, 0.5798], ["Ga", 0.9973, 0.0023, 0.5801], ["Ga", 0.1659, 0.3366, 0.5729], ["Ga", 0.3304, 0.6731, 0.5811], ["Ga", 0.3325, 0.1684, 0.5791], ["Ga", 0.5029, 0.5023, 0.5806], ["Ga", 0.6672, 0.8383, 0.5791], ["Ga", 0.4966, 0.9994, 0.5822], ["Ga", 0.6641, 0.3339, 0.5826], ["Ga", 0.8293, 0.668, 0.5799], ["Ga", 0.8304, 0.168, 0.5785], ["N", 0.1635, 0.6684, 0.5665], ["N", 0.3304, 0.0005, 0.5669], ["N", 0.1645, 0.1687, 0.5663], ["N", 0.3343, 0.5055, 0.5682], ["N", 0.4978, 0.8349, 0.5671], ["N", 0.499, 0.3334, 0.5669], ["N", 0.6656, 0.6703, 0.5663], ["N", 0.8363, 0.0066, 0.5657], ["N", 0.6621, 0.1663, 0.5674], ["N", 0.8284, 0.5001, 0.5669], ["N", 0.9972, 0.8359, 0.5669], ["N", 1.0, 0.3396, 0.5664], ["Ga", 0.1662, 0.6669, 0.5265], ["Ga", 0.3334, 0.9995, 0.5267], ["Ga", 0.1663, 0.1649, 0.5255], ["Ga", 0.336, 0.5032, 0.5262], ["Ga", 0.4999, 0.8343, 0.5269], ["Ga", 0.5008, 0.3333, 0.5268], ["Ga", 0.6672, 0.6674, 0.5264], ["Ga", 0.8339, 0.0007, 0.526], ["Ga", 0.6648, 0.1664, 0.5271], ["Ga", 0.8319, 0.4996, 0.5268], ["Ga", 0.9996, 0.8332, 0.5266], ["Ga", 0.9983, 0.3343, 0.5255], ["N", 0.0, 0.5, 0.5133], ["N", 0.1667, 0.8333, 0.5133], ["N", 0.0, 0.0, 0.5133], ["N", 0.1667, 0.3333, 0.5133], ["N", 0.3333, 0.6667, 0.5133], ["N", 0.3333, 0.1667, 0.5133], ["N", 0.5, 0.5, 0.5133], ["N", 0.6667, 0.8333, 0.5133], ["N", 0.5, 0.0, 0.5133], ["N", 0.6667, 0.3333, 0.5133], ["N", 0.8333, 0.6667, 0.5133], ["N", 0.8333, 0.1667, 0.5133], ["Ga", 0.0, 0.5, 0.4728], ["Ga", 0.1667, 0.8333, 0.4728], ["Ga", 0.0, 0.0, 0.4728], ["Ga", 0.1667, 0.3333, 0.4728], ["Ga", 0.3333, 0.6667, 0.4728], ["Ga", 0.3333, 0.1667, 0.4728], ["Ga", 0.5, 0.5, 0.4728], ["Ga", 0.6667, 0.8333, 0.4728], ["Ga", 0.5, 0.0, 0.4728], ["Ga", 0.6667, 0.3333, 0.4728], ["Ga", 0.8333, 0.6667, 0.4728], ["Ga", 0.8333, 0.1667, 0.4728], ["N", 0.1667, 0.6667, 0.4596], ["N", 0.3333, 1.0, 0.4596], ["N", 0.1667, 0.1667, 0.4596], ["N", 0.3333, 0.5, 0.4596], ["N", 0.5, 0.8333, 0.4596], ["N", 0.5, 0.3333, 0.4596], ["N", 0.6667, 0.6667, 0.4596], ["N", 0.8333, 1.0, 0.4596], ["N", 0.6667, 0.1667, 0.4596], ["N", 0.8333, 0.5, 0.4596], ["N", 0.0, 0.8333, 0.4596], ["N", 1.0, 0.3333, 0.4596], ["Ga", 0.1667, 0.6667, 0.4191], ["Ga", 0.3333, 1.0, 0.4191], ["Ga", 0.1667, 0.1667, 0.4191], ["Ga", 0.3333, 0.5, 0.4191], ["Ga", 0.5, 0.8333, 0.4191], ["Ga", 0.5, 0.3333, 0.4191], ["Ga", 0.6667, 0.6667, 0.4191], ["Ga", 0.8333, 1.0, 0.4191], ["Ga", 0.6667, 0.1667, 0.4191], ["Ga", 0.8333, 0.5, 0.4191], ["Ga", 0.0, 0.8333, 0.4191], ["Ga", 1.0, 0.3333, 0.4191], ["N", 0.0, 0.5, 0.4058], ["N", 0.1667, 0.8333, 0.4058], ["N", 0.0, 0.0, 0.4058], ["N", 0.1667, 0.3333, 0.4058], ["N", 0.3333, 0.6667, 0.4058], ["N", 0.3333, 0.1667, 0.4058], ["N", 0.5, 0.5, 0.4058], ["N", 0.6667, 0.8333, 0.4058], ["N", 0.5, 0.0, 0.4058], ["N", 0.6667, 0.3333, 0.4058], ["N", 0.8333, 0.6667, 0.4058], ["N", 0.8333, 0.1667, 0.4058], ["Ga", 0.0, 0.5, 0.3654], ["Ga", 0.1667, 0.8333, 0.3654], ["Ga", 0.0, 0.0, 0.3654], ["Ga", 0.1667, 0.3333, 0.3654], ["Ga", 0.3333, 0.6667, 0.3654], ["Ga", 0.3333, 0.1667, 0.3654], ["Ga", 0.5, 0.5, 0.3654], ["Ga", 0.6667, 0.8333, 0.3654], ["Ga", 0.5, 0.0, 0.3654], ["Ga", 0.6667, 0.3333, 0.3654], ["Ga", 0.8333, 0.6667, 0.3654], ["Ga", 0.8333, 0.1667, 0.3654], ["N", 0.1667, 0.6667, 0.3521], ["N", 0.3333, 1.0, 0.3521], ["N", 0.1667, 0.1667, 0.3521], ["N", 0.3333, 0.5, 0.3521], ["N", 0.5, 0.8333, 0.3521], ["N", 0.5, 0.3333, 0.3521], ["N", 0.6667, 0.6667, 0.3521], ["N", 0.8333, 1.0, 0.3521], ["N", 0.6667, 0.1667, 0.3521], ["N", 0.8333, 0.5, 0.3521], ["N", 0.0, 0.8333, 0.3521], ["N", 1.0, 0.3333, 0.3521], ["H", 0.3333, 1.0, 0.331], ["H", 0.1667, 0.1667, 0.331], ["H", 0.3333, 0.5, 0.331], ["H", 0.5, 0.8333, 0.331], ["H", 0.6667, 0.6667, 0.331], ["H", 0.6667, 0.1667, 0.331], ["H", 0.8333, 0.5, 0.331], ["H", 0.0, 0.8333, 0.331], ["H", 1.0, 0.3333, 0.331], ["Ga", 0.002, 0.5002, 0.9982], ["Ga", 0.1692, 0.8365, 0.9998], ["Ga", 0.004, 0.0031, 0.0007], ["Ga", 0.1657, 0.3302, 0.9995], ["Ga", 0.329, 0.6627, 0.9993], ["Ga", 0.3389, 0.1712, 0.0001], ["Ga", 0.5004, 0.504, 0.9998], ["Ga", 0.6664, 0.835, 0.9982], ["Ga", 0.4983, 0.0034, 0.0028], ["Ga", 0.6713, 0.3389, 0.0], ["Ga", 0.836, 0.6749, 0.9997], ["Ga", 0.8342, 0.1685, 0.0007], ["N", 0.1659, 0.6666, 0.0122], ["N", 0.3328, 0.0021, 0.0146], ["N", 0.1694, 0.1683, 0.0136], ["N", 0.3323, 0.499, 0.0131], ["N", 0.4977, 0.831, 0.0124], ["N", 0.5054, 0.3402, 0.0135], ["N", 0.668, 0.6708, 0.0125], ["N", 0.8332, 0.9997, 0.0129], ["N", 0.6686, 0.172, 0.0139], ["N", 0.8392, 0.5074, 0.0121], ["N", 0.0017, 0.8351, 0.0136], ["N", 0.9998, 0.3354, 0.013], ["Ga", 0.1665, 0.6665, 0.0531], ["Ga", 0.3327, 0.0003, 0.0542], ["Ga", 0.1673, 0.1671, 0.0536], ["Ga", 0.3332, 0.4996, 0.0534], ["Ga", 0.4997, 0.8322, 0.0533], ["Ga", 0.5008, 0.3342, 0.0536], ["Ga", 0.6669, 0.6673, 0.0533], ["Ga", 0.8332, 0.9995, 0.0534], ["Ga", 0.6674, 0.1681, 0.054], ["Ga", 0.8347, 0.5013, 0.0531], ["Ga", 0.0004, 0.8335, 0.0537], ["Ga", 0.0003, 0.334, 0.0534], ["N", 0.0, 0.5, 0.0669], ["N", 0.1667, 0.8333, 0.0669], ["N", 0.0, 0.0, 0.0669], ["N", 0.1667, 0.3333, 0.0669], ["N", 0.3333, 0.6667, 0.0669], ["N", 0.3333, 0.1667, 0.0669], ["N", 0.5, 0.5, 0.0669], ["N", 0.6667, 0.8333, 0.0669], ["N", 0.5, 0.0, 0.0669], ["N", 0.6667, 0.3333, 0.0669], ["N", 0.8333, 0.6667, 0.0669], ["N", 0.8333, 0.1667, 0.0669], ["Ga", 0.0, 0.5, 0.1074], ["Ga", 0.1667, 0.8333, 0.1074], ["Ga", 0.0, 0.0, 0.1074], ["Ga", 0.1667, 0.3333, 0.1074], ["Ga", 0.3333, 0.6667, 0.1074], ["Ga", 0.3333, 0.1667, 0.1074], ["Ga", 0.5, 0.5, 0.1074], ["Ga", 0.6667, 0.8333, 0.1074], ["Ga", 0.5, 0.0, 0.1074], ["Ga", 0.6667, 0.3333, 0.1074], ["Ga", 0.8333, 0.6667, 0.1074], ["Ga", 0.8333, 0.1667, 0.1074], ["N", 0.1667, 0.6667, 0.1207], ["N", 0.3333, 1.0, 0.1207], ["N", 0.1667, 0.1667, 0.1207], ["N", 0.3333, 0.5, 0.1207], ["N", 0.5, 0.8333, 0.1207], ["N", 0.5, 0.3333, 0.1207], ["N", 0.6667, 0.6667, 0.1207], ["N", 0.8333, 1.0, 0.1207], ["N", 0.6667, 0.1667, 0.1207], ["N", 0.8333, 0.5, 0.1207], ["N", 0.0, 0.8333, 0.1207], ["N", 1.0, 0.3333, 0.1207], ["Ga", 0.1667, 0.6667, 0.1611], ["Ga", 0.3333, 1.0, 0.1611], ["Ga", 0.1667, 0.1667, 0.1611], ["Ga", 0.3333, 0.5, 0.1611], ["Ga", 0.5, 0.8333, 0.1611], ["Ga", 0.5, 0.3333, 0.1611], ["Ga", 0.6667, 0.6667, 0.1611], ["Ga", 0.8333, 1.0, 0.1611], ["Ga", 0.6667, 0.1667, 0.1611], ["Ga", 0.8333, 0.5, 0.1611], ["Ga", 0.0, 0.8333, 0.1611], ["Ga", 1.0, 0.3333, 0.1611], ["N", 0.0, 0.5, 0.1744], ["N", 0.1667, 0.8333, 0.1744], ["N", 0.0, 0.0, 0.1744], ["N", 0.1667, 0.3333, 0.1744], ["N", 0.3333, 0.6667, 0.1744], ["N", 0.3333, 0.1667, 0.1744], ["N", 0.5, 0.5, 0.1744], ["N", 0.6667, 0.8333, 0.1744], ["N", 0.5, 0.0, 0.1744], ["N", 0.6667, 0.3333, 0.1744], ["N", 0.8333, 0.6667, 0.1744], ["N", 0.8333, 0.1667, 0.1744], ["Ga", 0.0, 0.5, 0.2148], ["Ga", 0.1667, 0.8333, 0.2148], ["Ga", 0.0, 0.0, 0.2148], ["Ga", 0.1667, 0.3333, 0.2148], ["Ga", 0.3333, 0.6667, 0.2148], ["Ga", 0.3333, 0.1667, 0.2148], ["Ga", 0.5, 0.5, 0.2148], ["Ga", 0.6667, 0.8333, 0.2148], ["Ga", 0.5, 0.0, 0.2148], ["Ga", 0.6667, 0.3333, 0.2148], ["Ga", 0.8333, 0.6667, 0.2148], ["Ga", 0.8333, 0.1667, 0.2148], ["N", 0.1667, 0.6667, 0.2281], ["N", 0.3333, 1.0, 0.2281], ["N", 0.1667, 0.1667, 0.2281], ["N", 0.3333, 0.5, 0.2281], ["N", 0.5, 0.8333, 0.2281], ["N", 0.5, 0.3333, 0.2281], ["N", 0.6667, 0.6667, 0.2281], ["N", 0.8333, 1.0, 0.2281], ["N", 0.6667, 0.1667, 0.2281], ["N", 0.8333, 0.5, 0.2281], ["N", 0.0, 0.8333, 0.2281], ["N", 1.0, 0.3333, 0.2281], ["H", 0.3333, 1.0, 0.2492], ["H", 0.1667, 0.1667, 0.2492], ["H", 0.3333, 0.5, 0.2492], ["H", 0.5, 0.8333, 0.2492], ["H", 0.6667, 0.6667, 0.2492], ["H", 0.6667, 0.1667, 0.2492], ["H", 0.8333, 0.5, 0.2492], ["H", 0.0, 0.8333, 0.2492], ["H", 1.0, 0.3333, 0.2492], ["O", 0.0081, 0.0092, 0.6188], ["O", 0.0981, 0.154, 0.813], ["O", 0.3612, 0.4935, 0.6656], ["O", 0.3103, 0.3578, 0.7177], ["O", 0.8663, 0.295, 0.8913], ["Nb", 0.9904, 0.6955, 0.6442], ["O", 0.9904, 0.4525, 0.7629], ["O", 0.0037, 0.2476, 0.7162], ["O", 0.8082, 0.1457, 0.9629], ["O", 0.0144, 0.7222, 0.7904], ["O", 0.2081, 0.7278, 0.7456], ["O", 0.3072, 0.6947, 0.6181], ["O", 0.8398, 0.6737, 0.6185], ["O", 0.0142, 0.5452, 0.8507], ["O", 0.8586, 0.2184, 0.6154], ["O", 0.1905, 0.1568, 0.8691], ["Nb", 0.2828, 0.3471, 0.8864], ["Nb", 0.5019, 0.6639, 0.6747], ["Nb", 0.094, 0.6949, 0.8774], ["O", 0.5739, 0.3509, 0.7343], ["O", 0.1788, 0.8524, 0.9624], ["O", 0.0009, 0.6826, 0.9107], ["N", 0.6604, 0.8337, 0.9572], ["Nb", 0.6809, 0.6092, 0.8892], ["O", 0.4887, 0.8087, 0.6593], ["Nb", 0.1933, 0.6999, 0.7059], ["O", 0.2835, 0.7987, 0.871], ["O", 0.3821, 0.2956, 0.9095], ["Hf", 0.1473, 0.4535, 0.9364], ["O", 0.3066, 0.6215, 0.9604], ["Hf", 0.8978, 0.7294, 0.8215], ["O", 0.4908, 0.3237, 0.8025], ["O", 0.8421, 0.5214, 0.6632], ["N", 0.4669, 0.8345, 0.9207], ["O", 0.6358, 0.108, 0.911], ["O", 0.706, 0.8817, 0.6148], ["O", 0.4939, 0.3114, 0.6634], ["Hf", 0.8247, 0.8886, 0.6442], ["O", 0.514, 0.0135, 0.965], ["O", 0.5182, 0.6549, 0.7128], ["O", 0.6908, 0.3799, 0.9618], ["O", 0.8031, 0.0076, 0.9137], ["N", 0.4611, 0.9873, 0.6207], ["Hf", 0.858, 0.8799, 0.9368], ["O", 0.3294, 0.5085, 0.9153], ["O", 0.9776, 0.5124, 0.6184], ["O", 0.9988, 0.4968, 0.9579], ["O", 0.8892, 0.0018, 0.8619], ["O", 0.2112, 0.5455, 0.7008], ["Nb", 0.9237, 0.0796, 0.8186], ["O", 0.8114, 0.3411, 0.7132], ["O", 0.9144, 0.2201, 0.8467], ["Nb", 0.3383, 0.835, 0.6437], ["Nb", 0.8565, 0.3425, 0.6399], ["Nb", 0.0188, 0.6284, 0.7583], ["O", 0.1391, 0.3207, 0.9623], ["O", 0.6974, 0.1949, 0.6652], ["Nb", 0.0406, 0.3986, 0.8681], ["O", 0.9778, 0.3301, 0.6665], ["O", 0.6532, 0.5262, 0.6957], ["O", 0.5311, 0.5174, 0.762], ["Hf", 0.8614, 0.5489, 0.9394], ["N", 0.039, 0.8248, 0.856], ["N", 0.9923, 0.6483, 0.7146], ["N", 0.6691, 0.3315, 0.6219], ["O", 0.3388, 0.8514, 0.6901], ["O", 0.1351, 0.6866, 0.6627], ["O", 0.7347, 0.5346, 0.8042], ["O", 0.2114, 0.4234, 0.8557], ["O", 0.1098, 0.5387, 0.8978], ["Nb", 0.787, 0.1067, 0.8817], ["O", 0.1611, 0.1854, 0.6667], ["Hf", 0.8375, 0.2402, 0.7568], ["O", 0.9998, 0.8597, 0.6596], ["O", 0.7318, 0.0891, 0.7305], ["Hf", 0.448, 0.9545, 0.8917], ["Hf", 0.5113, 0.358, 0.9427], ["O", 0.865, 0.8804, 0.8121], ["Nb", 0.4962, 0.4725, 0.7255], ["N", 0.3607, 0.1849, 0.9619], ["Hf", 0.5217, 0.1668, 0.647], ["Nb", 0.476, 0.6879, 0.9361], ["Nb", 0.5886, 0.4196, 0.8362], ["Hf", 0.218, 0.0153, 0.9414], ["O", 0.5729, 0.6769, 0.9039], ["O", 0.6972, 0.2803, 0.7735], ["O", 0.8196, 0.009, 0.6721], ["Nb", 0.6512, 0.0163, 0.9435], ["O", 0.8443, 0.6967, 0.9593], ["O", 0.6729, 0.6943, 0.6582], ["O", 0.8396, 0.7849, 0.8987], ["O", 0.0594, 0.9905, 0.9138], ["O", 0.3049, 0.0097, 0.6586], ["O", 0.1443, 0.8216, 0.6183], ["Hf", 0.6362, 0.4862, 0.6466], ["Nb", 0.7994, 0.4996, 0.712], ["O", 0.5286, 0.5032, 0.6169], ["O", 0.75, 0.6087, 0.8517], ["Nb", 0.0356, 0.9765, 0.8755], ["O", 0.6294, 0.302, 0.8498], ["N", 0.6893, 0.4831, 0.9128], ["Nb", 0.1745, 0.0587, 0.645], ["O", 0.4851, 0.4576, 0.8646], ["O", 0.0141, 0.9929, 0.9626], ["O", 0.1019, 0.303, 0.9014], ["O", 0.8607, 0.1378, 0.7877], ["O", 0.6182, 0.011, 0.8637], ["Hf", 0.1636, 0.3479, 0.6909], ["O", 0.5033, 0.5143, 0.9608], ["Nb", 0.6259, 0.4024, 0.774], ["O", 0.8073, 0.5526, 0.7511], ["O", 0.3236, 0.0098, 0.9084], ["O", 0.3019, 0.161, 0.6168], ["Hf", 0.8202, 0.1597, 0.6948]]}, "structure_after_r2scan": {"lattice_angstrom": [[9.567, 5.524, 0.0], [-9.567, 5.524, 0.0], [0.0, 0.0, 48.358]], "sites_fractional": [["Ga", 0.9995, 0.506, 0.5802], ["Ga", 0.1652, 0.8336, 0.5796], ["Ga", 0.999, 0.0003, 0.5808], ["Ga", 0.1675, 0.3355, 0.5734], ["Ga", 0.3338, 0.6707, 0.5795], ["Ga", 0.3348, 0.1665, 0.5797], ["Ga", 0.5052, 0.4999, 0.5805], ["Ga", 0.6693, 0.8372, 0.5795], ["Ga", 0.5005, 0.0001, 0.5809], ["Ga", 0.6664, 0.3332, 0.5833], ["Ga", 0.8301, 0.6667, 0.582], ["Ga", 0.8334, 0.1678, 0.5784], ["N", 0.1657, 0.6676, 0.5664], ["N", 0.3318, 0.9989, 0.5666], ["N", 0.1665, 0.1674, 0.5669], ["N", 0.3368, 0.503, 0.5677], ["N", 0.5013, 0.8346, 0.5666], ["N", 0.5007, 0.3309, 0.567], ["N", 0.6682, 0.6691, 0.5668], ["N", 0.8387, 0.0057, 0.5661], ["N", 0.6662, 0.1676, 0.5672], ["N", 0.8308, 0.501, 0.5677], ["N", 0.9977, 0.8331, 0.5675], ["N", 0.0025, 0.3401, 0.5664], ["Ga", 0.1661, 0.6669, 0.5264], ["Ga", 0.3334, 0.9995, 0.5266], ["Ga", 0.1665, 0.1646, 0.5259], ["Ga", 0.3362, 0.5025, 0.5261], ["Ga", 0.5009, 0.8345, 0.5266], ["Ga", 0.501, 0.3328, 0.527], ["Ga", 0.6679, 0.6674, 0.5268], ["Ga", 0.8342, 0.0005, 0.5263], ["Ga", 0.6655, 0.1671, 0.527], ["Ga", 0.8318, 0.5001, 0.5273], ["Ga", 0.999, 0.8324, 0.527], ["Ga", 0.9988, 0.3346, 0.5256], ["N", 0.0, 0.5, 0.5133], ["N", 0.1667, 0.8333, 0.5133], ["N", 0.0, 0.0, 0.5133], ["N", 0.1667, 0.3333, 0.5133], ["N", 0.3333, 0.6667, 0.5133], ["N", 0.3333, 0.1667, 0.5133], ["N", 0.5, 0.5, 0.5133], ["N", 0.6667, 0.8333, 0.5133], ["N", 0.5, 0.0, 0.5133], ["N", 0.6667, 0.3333, 0.5133], ["N", 0.8333, 0.6667, 0.5133], ["N", 0.8333, 0.1667, 0.5133], ["Ga", 0.0, 0.5, 0.4728], ["Ga", 0.1667, 0.8333, 0.4728], ["Ga", 0.0, 0.0, 0.4728], ["Ga", 0.1667, 0.3333, 0.4728], ["Ga", 0.3333, 0.6667, 0.4728], ["Ga", 0.3333, 0.1667, 0.4728], ["Ga", 0.5, 0.5, 0.4728], ["Ga", 0.6667, 0.8333, 0.4728], ["Ga", 0.5, 0.0, 0.4728], ["Ga", 0.6667, 0.3333, 0.4728], ["Ga", 0.8333, 0.6667, 0.4728], ["Ga", 0.8333, 0.1667, 0.4728], ["N", 0.1667, 0.6667, 0.4596], ["N", 0.3333, 1.0, 0.4596], ["N", 0.1667, 0.1667, 0.4596], ["N", 0.3333, 0.5, 0.4596], ["N", 0.5, 0.8333, 0.4596], ["N", 0.5, 0.3333, 0.4596], ["N", 0.6667, 0.6667, 0.4596], ["N", 0.8333, 1.0, 0.4596], ["N", 0.6667, 0.1667, 0.4596], ["N", 0.8333, 0.5, 0.4596], ["N", 0.0, 0.8333, 0.4596], ["N", 1.0, 0.3333, 0.4596], ["Ga", 0.1667, 0.6667, 0.4191], ["Ga", 0.3333, 1.0, 0.4191], ["Ga", 0.1667, 0.1667, 0.4191], ["Ga", 0.3333, 0.5, 0.4191], ["Ga", 0.5, 0.8333, 0.4191], ["Ga", 0.5, 0.3333, 0.4191], ["Ga", 0.6667, 0.6667, 0.4191], ["Ga", 0.8333, 1.0, 0.4191], ["Ga", 0.6667, 0.1667, 0.4191], ["Ga", 0.8333, 0.5, 0.4191], ["Ga", 0.0, 0.8333, 0.4191], ["Ga", 1.0, 0.3333, 0.4191], ["N", 0.0, 0.5, 0.4058], ["N", 0.1667, 0.8333, 0.4058], ["N", 0.0, 0.0, 0.4058], ["N", 0.1667, 0.3333, 0.4058], ["N", 0.3333, 0.6667, 0.4058], ["N", 0.3333, 0.1667, 0.4058], ["N", 0.5, 0.5, 0.4058], ["N", 0.6667, 0.8333, 0.4058], ["N", 0.5, 0.0, 0.4058], ["N", 0.6667, 0.3333, 0.4058], ["N", 0.8333, 0.6667, 0.4058], ["N", 0.8333, 0.1667, 0.4058], ["Ga", 0.0, 0.5, 0.3654], ["Ga", 0.1667, 0.8333, 0.3654], ["Ga", 0.0, 0.0, 0.3654], ["Ga", 0.1667, 0.3333, 0.3654], ["Ga", 0.3333, 0.6667, 0.3654], ["Ga", 0.3333, 0.1667, 0.3654], ["Ga", 0.5, 0.5, 0.3654], ["Ga", 0.6667, 0.8333, 0.3654], ["Ga", 0.5, 0.0, 0.3654], ["Ga", 0.6667, 0.3333, 0.3654], ["Ga", 0.8333, 0.6667, 0.3654], ["Ga", 0.8333, 0.1667, 0.3654], ["N", 0.1667, 0.6667, 0.3521], ["N", 0.3333, 1.0, 0.3521], ["N", 0.1667, 0.1667, 0.3521], ["N", 0.3333, 0.5, 0.3521], ["N", 0.5, 0.8333, 0.3521], ["N", 0.5, 0.3333, 0.3521], ["N", 0.6667, 0.6667, 0.3521], ["N", 0.8333, 1.0, 0.3521], ["N", 0.6667, 0.1667, 0.3521], ["N", 0.8333, 0.5, 0.3521], ["N", 0.0, 0.8333, 0.3521], ["N", 1.0, 0.3333, 0.3521], ["H", 0.3333, 1.0, 0.331], ["H", 0.1667, 0.1667, 0.331], ["H", 0.3333, 0.5, 0.331], ["H", 0.5, 0.8333, 0.331], ["H", 0.6667, 0.6667, 0.331], ["H", 0.6667, 0.1667, 0.331], ["H", 0.8333, 0.5, 0.331], ["H", 0.0, 0.8333, 0.331], ["H", 1.0, 0.3333, 0.331], ["Ga", 0.002, 0.4971, 0.9986], ["Ga", 0.1678, 0.8333, 0.0003], ["Ga", 0.9998, 0.9981, 0.9997], ["Ga", 0.1654, 0.3274, 0.9999], ["Ga", 0.3288, 0.6605, 0.0006], ["Ga", 0.3359, 0.1661, 0.0001], ["Ga", 0.4992, 0.4996, 0.0008], ["Ga", 0.6662, 0.8328, 0.9989], ["Ga", 0.498, 0.9997, 0.0025], ["Ga", 0.6694, 0.335, 0.0004], ["Ga", 0.8347, 0.6701, 0.9996], ["Ga", 0.8332, 0.1655, 0.0004], ["N", 0.1648, 0.6638, 0.0128], ["N", 0.3327, 0.9986, 0.0145], ["N", 0.1662, 0.163, 0.0134], ["N", 0.3314, 0.4959, 0.0137], ["N", 0.4973, 0.8286, 0.0131], ["N", 0.5032, 0.335, 0.0138], ["N", 0.6678, 0.6673, 0.0129], ["N", 0.8329, 0.9984, 0.0131], ["N", 0.6679, 0.1687, 0.0138], ["N", 0.8383, 0.5037, 0.0122], ["N", 0.9997, 0.8317, 0.0135], ["N", 0.9992, 0.3322, 0.013], ["Ga", 0.1661, 0.6663, 0.0534], ["Ga", 0.333, 0.0001, 0.0541], ["Ga", 0.1665, 0.1661, 0.0534], ["Ga", 0.3329, 0.4991, 0.0538], ["Ga", 0.4998, 0.8322, 0.0535], ["Ga", 0.5003, 0.3334, 0.0537], ["Ga", 0.6672, 0.6671, 0.0534], ["Ga", 0.8335, 0.9996, 0.0534], ["Ga", 0.6672, 0.1675, 0.0539], ["Ga", 0.8347, 0.5011, 0.0531], ["Ga", 0.9999, 0.8333, 0.0535], ["Ga", 1.0, 0.3335, 0.0534], ["N", 0.0, 0.5, 0.0669], ["N", 0.1667, 0.8333, 0.0669], ["N", 0.0, 0.0, 0.0669], ["N", 0.1667, 0.3333, 0.0669], ["N", 0.3333, 0.6667, 0.0669], ["N", 0.3333, 0.1667, 0.0669], ["N", 0.5, 0.5, 0.0669], ["N", 0.6667, 0.8333, 0.0669], ["N", 0.5, 0.0, 0.0669], ["N", 0.6667, 0.3333, 0.0669], ["N", 0.8333, 0.6667, 0.0669], ["N", 0.8333, 0.1667, 0.0669], ["Ga", 0.0, 0.5, 0.1074], ["Ga", 0.1667, 0.8333, 0.1074], ["Ga", 0.0, 0.0, 0.1074], ["Ga", 0.1667, 0.3333, 0.1074], ["Ga", 0.3333, 0.6667, 0.1074], ["Ga", 0.3333, 0.1667, 0.1074], ["Ga", 0.5, 0.5, 0.1074], ["Ga", 0.6667, 0.8333, 0.1074], ["Ga", 0.5, 0.0, 0.1074], ["Ga", 0.6667, 0.3333, 0.1074], ["Ga", 0.8333, 0.6667, 0.1074], ["Ga", 0.8333, 0.1667, 0.1074], ["N", 0.1667, 0.6667, 0.1207], ["N", 0.3333, 1.0, 0.1207], ["N", 0.1667, 0.1667, 0.1207], ["N", 0.3333, 0.5, 0.1207], ["N", 0.5, 0.8333, 0.1207], ["N", 0.5, 0.3333, 0.1207], ["N", 0.6667, 0.6667, 0.1207], ["N", 0.8333, 1.0, 0.1207], ["N", 0.6667, 0.1667, 0.1207], ["N", 0.8333, 0.5, 0.1207], ["N", 0.0, 0.8333, 0.1207], ["N", 1.0, 0.3333, 0.1207], ["Ga", 0.1667, 0.6667, 0.1611], ["Ga", 0.3333, 1.0, 0.1611], ["Ga", 0.1667, 0.1667, 0.1611], ["Ga", 0.3333, 0.5, 0.1611], ["Ga", 0.5, 0.8333, 0.1611], ["Ga", 0.5, 0.3333, 0.1611], ["Ga", 0.6667, 0.6667, 0.1611], ["Ga", 0.8333, 1.0, 0.1611], ["Ga", 0.6667, 0.1667, 0.1611], ["Ga", 0.8333, 0.5, 0.1611], ["Ga", 0.0, 0.8333, 0.1611], ["Ga", 1.0, 0.3333, 0.1611], ["N", 0.0, 0.5, 0.1744], ["N", 0.1667, 0.8333, 0.1744], ["N", 0.0, 0.0, 0.1744], ["N", 0.1667, 0.3333, 0.1744], ["N", 0.3333, 0.6667, 0.1744], ["N", 0.3333, 0.1667, 0.1744], ["N", 0.5, 0.5, 0.1744], ["N", 0.6667, 0.8333, 0.1744], ["N", 0.5, 0.0, 0.1744], ["N", 0.6667, 0.3333, 0.1744], ["N", 0.8333, 0.6667, 0.1744], ["N", 0.8333, 0.1667, 0.1744], ["Ga", 0.0, 0.5, 0.2148], ["Ga", 0.1667, 0.8333, 0.2148], ["Ga", 0.0, 0.0, 0.2148], ["Ga", 0.1667, 0.3333, 0.2148], ["Ga", 0.3333, 0.6667, 0.2148], ["Ga", 0.3333, 0.1667, 0.2148], ["Ga", 0.5, 0.5, 0.2148], ["Ga", 0.6667, 0.8333, 0.2148], ["Ga", 0.5, 0.0, 0.2148], ["Ga", 0.6667, 0.3333, 0.2148], ["Ga", 0.8333, 0.6667, 0.2148], ["Ga", 0.8333, 0.1667, 0.2148], ["N", 0.1667, 0.6667, 0.2281], ["N", 0.3333, 1.0, 0.2281], ["N", 0.1667, 0.1667, 0.2281], ["N", 0.3333, 0.5, 0.2281], ["N", 0.5, 0.8333, 0.2281], ["N", 0.5, 0.3333, 0.2281], ["N", 0.6667, 0.6667, 0.2281], ["N", 0.8333, 1.0, 0.2281], ["N", 0.6667, 0.1667, 0.2281], ["N", 0.8333, 0.5, 0.2281], ["N", 0.0, 0.8333, 0.2281], ["N", 1.0, 0.3333, 0.2281], ["H", 0.3333, 1.0, 0.2492], ["H", 0.1667, 0.1667, 0.2492], ["H", 0.3333, 0.5, 0.2492], ["H", 0.5, 0.8333, 0.2492], ["H", 0.6667, 0.6667, 0.2492], ["H", 0.6667, 0.1667, 0.2492], ["H", 0.8333, 0.5, 0.2492], ["H", 0.0, 0.8333, 0.2492], ["H", 1.0, 0.3333, 0.2492], ["O", 0.012, 0.9961, 0.6191], ["O", 0.0883, 0.1286, 0.8124], ["O", 0.3736, 0.4769, 0.6612], ["O", 0.3215, 0.3418, 0.7138], ["O", 0.8677, 0.2712, 0.8911], ["Nb", 0.9999, 0.6797, 0.6455], ["O", 0.968, 0.3962, 0.7674], ["O", 0.0261, 0.2366, 0.7115], ["O", 0.8063, 0.1422, 0.9627], ["O", 0.0214, 0.6834, 0.7923], ["O", 0.2043, 0.6485, 0.7498], ["O", 0.3183, 0.6887, 0.6168], ["O", 0.8357, 0.671, 0.6212], ["O", 0.0128, 0.5186, 0.8503], ["O", 0.8661, 0.2176, 0.615], ["O", 0.1781, 0.1214, 0.8691], ["Nb", 0.2646, 0.3016, 0.8836], ["Nb", 0.4717, 0.6504, 0.6759], ["Nb", 0.0909, 0.6688, 0.878], ["O", 0.5905, 0.3388, 0.7313], ["O", 0.1742, 0.845, 0.963], ["O", 0.0036, 0.6675, 0.9113], ["N", 0.6616, 0.8317, 0.959], ["Nb", 0.6674, 0.5776, 0.8885], ["O", 0.4524, 0.8079, 0.6665], ["Nb", 0.2006, 0.6885, 0.7102], ["O", 0.2787, 0.7762, 0.8732], ["O", 0.3794, 0.2889, 0.9096], ["Hf", 0.1535, 0.4497, 0.9368], ["O", 0.3049, 0.6186, 0.9622], ["Hf", 0.8988, 0.696, 0.8211], ["O", 0.4848, 0.3075, 0.8026], ["O", 0.8553, 0.5141, 0.6644], ["N", 0.4723, 0.8245, 0.9196], ["O", 0.6349, 0.0946, 0.9097], ["O", 0.7072, 0.871, 0.6155], ["O", 0.5094, 0.3113, 0.6656], ["Hf", 0.8229, 0.8665, 0.6443], ["O", 0.5154, 0.0022, 0.9648], ["O", 0.5224, 0.6344, 0.7117], ["O", 0.6852, 0.3701, 0.9622], ["O", 0.7956, 0.9857, 0.9128], ["N", 0.4752, 0.9904, 0.6194], ["Hf", 0.8411, 0.8506, 0.9355], ["O", 0.3363, 0.5163, 0.9164], ["O", 0.9855, 0.5169, 0.6189], ["O", 0.9989, 0.4879, 0.9585], ["O", 0.8761, 0.9748, 0.8609], ["O", 0.2603, 0.5605, 0.6952], ["Nb", 0.9138, 0.0454, 0.8185], ["O", 0.8179, 0.3194, 0.7143], ["O", 0.9112, 0.1954, 0.8463], ["Nb", 0.3414, 0.8356, 0.6392], ["Nb", 0.8608, 0.3363, 0.6404], ["Nb", 0.0199, 0.5801, 0.7612], ["O", 0.1425, 0.3157, 0.9627], ["O", 0.7088, 0.192, 0.6649], ["Nb", 0.0344, 0.3726, 0.8674], ["O", 0.995, 0.3355, 0.6649], ["O", 0.6775, 0.5291, 0.696], ["O", 0.5276, 0.4872, 0.7597], ["Hf", 0.8576, 0.5313, 0.9394], ["N", 0.0342, 0.7933, 0.8556], ["N", 0.9982, 0.6206, 0.7196], ["N", 0.6755, 0.3305, 0.6226], ["O", 0.3133, 0.8648, 0.711], ["O", 0.152, 0.7009, 0.666], ["O", 0.734, 0.4999, 0.8043], ["O", 0.208, 0.3985, 0.8556], ["O", 0.0985, 0.5098, 0.898], ["Nb", 0.7787, 0.0815, 0.8805], ["O", 0.1696, 0.1731, 0.6651], ["Hf", 0.8073, 0.1983, 0.7593], ["O", 0.0048, 0.8454, 0.6599], ["O", 0.7455, 0.0647, 0.729], ["Hf", 0.4468, 0.9428, 0.8916], ["Hf", 0.5041, 0.3465, 0.9433], ["O", 0.8669, 0.8485, 0.8128], ["Nb", 0.5057, 0.4546, 0.722], ["N", 0.3534, 0.1734, 0.9619], ["Hf", 0.5303, 0.166, 0.6475], ["Nb", 0.4708, 0.6775, 0.9373], ["Nb", 0.5887, 0.3956, 0.8358], ["Hf", 0.2112, 0.0024, 0.9407], ["O", 0.6074, 0.6635, 0.914], ["O", 0.661, 0.2334, 0.7733], ["O", 0.8297, 0.9988, 0.6709], ["Nb", 0.6536, 0.0075, 0.9432], ["O", 0.8376, 0.6781, 0.9591], ["O", 0.6504, 0.6878, 0.6597], ["O", 0.8405, 0.7659, 0.8949], ["O", 0.0491, 0.9656, 0.9133], ["O", 0.3155, 0.998, 0.6594], ["O", 0.155, 0.8192, 0.6184], ["Hf", 0.6383, 0.4899, 0.6473], ["Nb", 0.8026, 0.4768, 0.7139], ["O", 0.5306, 0.4921, 0.6166], ["O", 0.7529, 0.5799, 0.8519], ["Nb", 0.008, 0.9281, 0.8756], ["O", 0.6168, 0.2709, 0.8505], ["N", 0.6908, 0.4608, 0.9115], ["Nb", 0.1769, 0.0404, 0.6448], ["O", 0.4912, 0.4435, 0.8648], ["O", 0.9941, 0.9717, 0.9619], ["O", 0.108, 0.284, 0.9024], ["O", 0.833, 0.0929, 0.7891], ["O", 0.6106, 0.9851, 0.8627], ["Hf", 0.1812, 0.3466, 0.6867], ["O", 0.4977, 0.5004, 0.9624], ["Nb", 0.6198, 0.3797, 0.7732], ["O", 0.8081, 0.5172, 0.754], ["O", 0.3247, 0.9978, 0.9095], ["O", 0.311, 0.1483, 0.6175], ["Hf", 0.8389, 0.1507, 0.6944]]}, "definitions": "The barrier for holes is the channel's valence edge less the insulator's, and that for electrons is the insulator's conduction edge less the channel's. By our own rule, the glass's valence edge passes over one filled level for every 20 anions, which in oxides usually puts it 0.2 to 0.7 eV under the highest, and with nitrogen can put it further. Its conduction edge passes over up to as many empty levels that are spread over fewer than ten atoms.", "run_times": ["r²SCAN and HSE06 on the channel's crystal (4 atoms): 11 s on 16 vCPUs (Intel Xeon).", "melt, quench and vibrations of the glass with PET-MAD, 6 runs (102 atoms): 1,365 to 2,168 s each on 4 vCPUs (AMD EPYC, Intel Xeon).", "r²SCAN relaxation of the glass in the DFT code, 6 runs (102 atoms): 364 to 1,121 s each on 16 vCPUs (AMD EPYC, Intel Xeon).", "levels of the glass in the DFT code, once with HSE06 and twice with dielectric-dependent PBE0, 6 runs (102 atoms): 673 to 873 s each on 16 vCPUs (Intel Xeon).", "melt and quench of the insulator on the channel with PET-MAD, 10 runs (282 atoms): 550 to 1,756 s each on 16 vCPUs (AMD EPYC, Intel Xeon).", "r²SCAN relaxation of the stack in the DFT code, 10 runs (372 atoms): 500 to 2,485 s each on 16 vCPUs (AMD EPYC, Intel Xeon)."]}